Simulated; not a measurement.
{"formula": "V6Mn2Al", "space_group": "C2/m", "property": "plasma frequency and Fermi velocity", "method": {"name": "r²SCAN", "program": "The DFT code and BoltzTraP2 26.3.1", "known_error": "In our tests on 28 metals, its plasma frequencies missed the measured ones by 13% in the median and were mostly too high, most of all in the magnets Fe and FeSn, at 1.7 and 2.6 times the measured."}, "notes": ["BoltzTraP2 interpolated the bands from 1862 irreducible k-points. The sums over the Fermi surface are at 300 K, without spin–orbit coupling. The plasma frequency is Drude's, unscreened. All electrons are taken to have one mean free path λ, which isn't calculated. Correlations that make electrons heavier are left out.", "These are the figures of the magnetic order that is given, and can change much with that order.", "The remaining notes are on the crystal's structure and ground state.", "r²SCAN can give a metal moments that are too large, or that the real one lacks, and can choose the wrong order."], "values": {"plasma_frequency_eV": 2.93, "rms_fermi_velocity_1e5_m_per_s": 2.23, "resistivity_times_mean_free_path_1e-16_ohm_m2": 13.7, "lowest_plasma_frequency_eV": 1.68, "highest_plasma_frequency_eV": 4.33, "resistivity_times_mean_free_path_along_best_axis_1e-16_ohm_m2": 6.55, "resistivity_times_mean_free_path_along_worst_axis_1e-16_ohm_m2": 34.0}, "structure": {"cell": {"a": 9.364, "b": 3.006, "c": 8.967, "beta": 108.85}, "sites": [["V", "4i", -0.0033, 0, 0.3315], ["V", "4i", 0.3229, 0, 0.113], ["V", "4i", 0.3359, 0, 0.4473], ["Mn", "4i", 0.3309, 0, 0.7704], ["Al", "2a", 0, 0, 0]], "relaxed_in": "r²SCAN", "starting_structure": "a calculated one from the Alexandria database"}, "ground_state": {"method": "r²SCAN", "program": "dft", "energy_above_hull_meV_per_atom": 77, "magnetic_order": "antiferromagnetic"}, "notes_on_the_results": {"notes": ["The plasma frequency is 4.33 eV along b, 2.03 at 3° from a and 1.68 at 3° from the normal to the ab plane, with a root mean square of 2.93. On their own k-mesh, these sums have 0.88 states per eV and atom at the Fermi level.", "The resistivity times λ is 6.55 × 10⁻¹⁶ Ω m² along b, 26.7 along a and 34.0 normal to the ab plane, with a harmonic mean of 13.7."]}, "run_times": {"this_property": ["r²SCAN single point with band energies, 12 runs (18 atoms, 480 k-points, spin-polarised): from 56 s (bands at 320 k-points) to 94 s (bands at 241 k-points) on 16 vCPUs, summing to 15 min.", "BoltzTraP2, band interpolation and Boltzmann transport, 4 runs (18 atoms, 32 bands): from 8 s (96 irreducible k-points) to 26 s (1,862 irreducible k-points) on 4 vCPUs (AMD EPYC), summing to 54 s.", "Together these used 4.1 vCPU-hours."]}}